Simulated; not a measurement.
{"formula": "KV(HPO3)2", "space_group": "Cmc2_1", "property": "band gap and magnetic moments under pressure", "method": {"name": "r²SCAN+U (U = 1 eV on V), from cells of slightly less and more volume with the shape and atoms relaxed, at 0 K", "program": "dft", "known_error": "In our tests of r²SCAN on nine mostly stiff crystals without moments, the gap's dE/d ln V was on average 1.0 eV from the measured one and its dE/dP 7 meV per GPa, though a soft crystal's error per GPa can be many times that, and those tests say nothing of a magnet's slopes."}, "notes": ["The remaining notes are on the crystal's structure and ground state.", "In our tests on oxides, the gap in r²SCAN with a U missed measured ones by 0.5 eV on average, and was about as often too wide as too narrow.", "r²SCAN+U can choose the wrong magnetic order, or give one to a crystal that really has none.", "With a U, an order of the d orbitals can distort a crystal far more than it really does."], "caution": "Some of these results are doubtful; see the notes after them.", "structure": {"cell": {"a": 5.318, "b": 9.311, "c": 12.186}, "sites": [["K", "4a", 0, 0.1646, 0], ["V", "4a", 0, 0.1683, 0.2954], ["H", "4a", 0, 0.1674, 0.5506], ["H", "4a", 0, 0.4984, 0.7386], ["P", "4a", 0, 0.1661, 0.6649], ["P", "4a", 0, 0.4978, 0.8527], ["O", "4a", 0, 0.0089, 0.6975], ["O", "4a", 0, 0.3472, 0.394], ["O", "8b", 0.2358, 0.4175, 0.8924], ["O", "8b", 0.2383, 0.2463, 0.6983]], "relaxed_in": "r²SCAN+U (U = 1 eV on V)", "starting_structure": "a calculated one from the Materials Cloud three-dimensional crystals database, as copied in the data set Massive Atomic Diversity"}, "values": {"gap_slope_with_pressure_meV_per_GPa": -11.2, "gap_slope_with_log_volume_eV": 0.47, "least_direct_gap_slope_with_log_volume_eV": 0.47, "log_moment_slope_with_log_volume": 0.04, "hydrostatic_bulk_modulus_GPa": 42.1}, "ground_state": {"method": "r²SCAN+U", "program": "dft", "energy_above_hull_meV_per_atom": 0, "band_gap_eV": 1.28, "magnetic_order": "ferromagnetic", "kind_of_order_is_decided_in_this_method": false}, "notes_on_the_results": {"notes": ["With 2% less and more volume (steps of 0.02 in ln V), and the shape and atoms relaxed, in the same magnetic order, the pressure changes by +0.91 and −0.78 GPa, which is a bulk modulus of 42.1 GPa. Each 1% of volume changes a by 0.09%, b by 0.10% and c by 0.81%.", "The r²SCAN+U gap changes by −10 meV when squeezed and by +9 meV when stretched, so dE/d ln V is 0.47 eV and dE/dP is −11.2 meV per GPa.", "The gap stays direct, so the least direct gap has nearly the same slope.", "The integral of the spin density's size, which is 0.18 μB per atom, changes by −0.08% when squeezed and by +0.07% when stretched, so d ln m/d ln V is 0.04. The net moment doesn't change.", "A slope of under 1 eV in the volume is within the method's error, so even its sign is unsure.", "The remaining notes are on the crystal's structure and ground state.", "The crystal's relaxation began in space group P6_3mc with 24 atoms in the primitive cell, and didn't keep that symmetry.", "The magnetic order is undecided, since the lowest states are too close to rank with confidence.", "The gap depends on the order: in r²SCAN+U and on the same k-points, another state, with opposed spins and no net moment, has a gap that is 0.33 eV wider."]}, "run_times": {"this_property": ["r²SCAN+U relaxation in a fixed cell, 6 runs (24 atoms, 147 k-points, spin-polarised): from 32 s (1 step) to 2.3 min (8 steps) on 16 vCPUs (AMD EPYC), summing to 8.1 min.", "r²SCAN+U single point with band energies, 3 runs (24 atoms, 147 k-points, bands at 28 k-points, spin-polarised): 30 to 36 s each on 16 vCPUs (AMD EPYC), summing to 1.7 min.", "Together these used 2.6 vCPU-hours."]}}